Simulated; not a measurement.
{"formula": "Ti2CoIr9", "space_group": "P4/mmm", "property": "orbital make-up of the electronic states", "method": {"name": "r²SCAN, with Löwdin's projections of the states", "program": "our DFT code", "known_error": "In our tests on 61 crystals, our DFT code and VASP agreed within 0.05 eV on a centre and 1 point on a share nine times in ten, but another choice of orbitals often changes a share by 10 to 60% of itself, and typically moves a centre by 0.1 eV, or by 0.3 for an early metal's d and 0.7 for a metal's p."}, "notes": ["Our DFT code projects the states on free atoms' orbitals, made orthogonal by Löwdin's method, and our own script averages over energy, so counts and shares are approximate.", "A shell's centre is the mean energy of the middle 80% of its filled states, over all its element's atoms, and its marks are the means around their 10% and 90% points. Its count includes its share of the bonds, so a formally empty shell has one too.", "Energies are from the Fermi level, and states are counted down to −12 eV, or −17 for Ti 3d. A shell may have gaps between its marks, so its centre is a mean and needn't be a level. Weight in a distant band can pull a mark far out, and the centre too.", "Densities of states are of both spins, and are converged to about 5%, except beside narrow peaks and in dips. Those at the Fermi level are averaged over about 0.1 eV, so beside a steep edge they take in its tail.", "The rest of the states lies in shells that aren't named, such as most elements' outer s, or in no orbital, as between the atoms. Most metals' empty p shells aren't projected on, so their neighbours' counts and shares take in part of that weight.", "These states are calculated without spin–orbit coupling, which would split Ir 5d.", "The remaining notes are on the crystal's structure and ground state.", "r²SCAN puts the magnetic metals Cr, Fe and Co too low in energy beside many of their compounds, so one that has been made can seem unstable, most of all where that element is among its competing phases.", "r²SCAN can give a metal moments that are too large, or that the real one lacks, and can choose the wrong order."], "structure": {"cell": {"a": 3.83, "c": 11.492}, "sites": [["Ti", "2g", 0, 0, 0.3319], ["Co", "1a", 0, 0, 0], ["Ir", "1c", 0.5, 0.5, 0], ["Ir", "2e", 0, 0.5, 0.5], ["Ir", "2h", 0.5, 0.5, 0.3322], ["Ir", "4i", 0, 0.5, 0.1632]], "relaxed_in": "r²SCAN", "starting_structure": "a calculated one from the Alexandria database"}, "values": {"filled_shells": {"Ti 3d": {"electrons_per_atom": 2.8, "centre_eV": -2.74, "lower_mark_eV": -5.9, "upper_mark_eV": -0.6}, "Co 3d": {"electrons_per_atom": 7.6, "centre_eV": -2.95, "lower_mark_eV": -5.4, "upper_mark_eV": -0.7}, "Ir 5d": {"electrons_per_atom": 7.9, "centre_eV": -3.45, "lower_mark_eV": -6.1, "upper_mark_eV": -0.8}}, "states_at_the_fermi_level_per_eV_per_atom": 0.66, "mean_states_per_eV_per_atom_in_ranges_from_the_fermi_level": {"−1.5 to 0 eV": 1.09, "−0.3 to 0 eV": 0.79, "0 to 0.3 eV": 0.56, "0 to 1.5 eV": 0.67}, "shares_at_the_fermi_level_percent": {"Ir 5d": 77, "Ti 3d": 7, "Co 3d": 7, "the rest": 10}, "states_at_the_fermi_level_per_eV_per_atom_of_its_element": {"Ti 3d": 0.27, "Co 3d": 0.54, "Ir 5d": 0.68}}, "ground_state": {"method": "r²SCAN", "program": "our DFT code", "energy_above_hull_meV_per_atom": 27, "magnetic_order": "antiferromagnetic"}, "notes_on_the_results": {"notes": ["Within 1.5 eV of the Fermi level the density of states, per eV and atom and averaged over about 0.1 eV, is highest (1.48) at −1.10 eV. Within 1.5 eV of the Fermi level it is lowest (0.52) at +0.15 eV."]}, "run_times": {"this_property": ["Our DFT code, r²SCAN single point with density of states (24 atoms, 7×7×7 k-mesh, 13×13×13 k-mesh for the density of states, spin-polarised): 2.2 min on 16 vCPUs (AMD EPYC)."]}}